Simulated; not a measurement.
{"formula": "Sc6CP2Se3", "space_group": "C2/m", "property": "surface energy and work function", "of": {"face": "(1 0 0)", "termination": "ScPSe, with Sc at 0.37 Å beneath it as cut"}, "method": {"name": "r²SCAN on a slab", "program": "dft", "known_error": "In our r²SCAN tests, work functions were 0.2 eV too low on average and up to 0.7 (37 faces of 16 crystals), and five elements' mean surface energies within 21% of measurement; compounds' are untested."}, "notes": ["The surface stress is rough: in our test on one face of a metal, it went from 0.8 to 1.9 N/m with the mesh and the thickness.", "The cut breaks 7.2 Sc–P (2.64 Å), 7.2 Sc–Sc (3.63 Å) and 7.2 Sc–Se (2.97 Å) bonds per nm², for the two new faces together.", "The slab is bare and stoichiometric. A learned potential (PET-OMat) chose its cut and starting positions, from which r²SCAN relaxed it. A reconstruction may have been missed, and no other thickness was tried."], "structure": {"cell": {"a": 16.459, "b": 3.688, "c": 7.584, "beta": 104.47}, "sites": [["Sc", "4i", 0.1446, 0, 0.0816], ["Sc", "4i", 0.1686, 0, 0.5711], ["Sc", "4i", 0.498, 0, 0.7913], ["C", "2a", 0, 0, 0], ["P", "4i", 0.3343, 0, 0.6694], ["Se", "2c", 0, 0, 0.5], ["Se", "4i", 0.3308, 0, 0.1641]], "relaxed_in": "r²SCAN", "starting_structure": "a calculated one from the Alexandria database", "slab": {"atoms": 24, "thickness_A": 15.9, "surface_cell": {"a": 3.69, "b": 7.58, "gamma": 90.0}}}, "values": {"surface_energy_J_per_m2": 0.57, "work_function_eV": 3.56, "tensile_surface_stress_averaged_over_directions_N_per_m": 1.7, "outer_atoms_move_out_from_slab_middle_A": {"P": 0.07, "Sc": -0.16, "Se": 0.13}}, "ground_state": {"method": "r²SCAN", "program": "dft", "energy_above_hull_meV_per_atom": 19, "magnetic_order": "none"}, "run_times": {"this_property": ["The learned potential PET-OMat, first guess at the structure, which DFT may not use (12 atoms): 8 s on 4 vCPUs (AMD EPYC).", "The learned potential PET-OMat, screening and relaxations of candidate slabs, 3 runs (at most 112 atoms): from 50 s (1 face) to 4.3 min (16 faces) on 16 vCPUs, summing to 6.0 min.", "r²SCAN relaxation in a fixed cell, 4 runs (cell with vacuum): from 36 s (24 atoms, 50 k-points, 5 steps) to 2.3 min (48 atoms, 25 k-points, 5 steps) on 16 vCPUs (Intel Xeon), summing to 6.3 min.", "r²SCAN single point, 8 runs: from 29 s (12 atoms, 1,080 k-points) to 3.0 min (48 atoms, 56 k-points, cell with vacuum) on 16 vCPUs, summing to 12 min.", "Together these used 6.6 vCPU-hours.", "These runs were for 4 cuts of its faces together."]}}